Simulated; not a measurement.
{"film": "amorphous GeS₂", "gas": "N₂", "method": "Plane-wave PAW DFT in VASP 6.6.1, at Γ, in fixed periodic cells with one neutral molecule or atom of the gas. The learned potential PET-MAD-S 1.6, with D3, proposed the sites and paths, and chose the optimiser's steps. Any structure here was then relaxed on r²SCAN+rVV10's own forces, with a cutoff of 400 eV and VASP's standard PAW datasets for most non-metals. Those settings also gave the vibrations, and leave multiple bonds such as N₂'s about 1% too long. Energies are single points at those structures, with more accurate datasets and a cutoff of 600 eV, in r²SCAN+rVV10, rev-vdW-DF2, PBE0-D3(BJ) and r²SCAN. The last lacks long-range dispersion, and any of them may prefer another site or path than the first's. Spin is assumed to be absent. Energies have no zero-point or thermal term, unless they say so.", "cells": "The film is modelled by 6 periodic cells, with no surface, which were chosen from 10 for a low energy and a wide gap. First a learned NEP potential quenched them from the melt at a median of about 0.5 K/ps under 0.3 GPa, and the learned PET-MAD-S 1.6 annealed those. r²SCAN, in an earlier build of our DFT code, then aged each by keeping whichever of over 100 local disturbances lowered it, and r²SCAN+rVV10 relaxed it to zero stress. This case tried 5 of them, with their atoms relaxed again in VASP.", "check_against_measurements": "This case has no verdict of its own. r²SCAN+rVV10's medians, with zero-point energy, were compared with measurements by marks that were set beforehand. Plain, melt-quenched amorphous SiO₂ passes, against silica glass. For He, Ne, H₂, O₂, Ar and N₂ the barriers to diffusion are off by 0.11 eV (14%) on average, and the permeabilities, at 200 to 1,000 °C, by a factor of 5. With Kr too, the permeabilities' activation energies are off by 0.16 eV (19%). Ar's barriers are too high, and O₂'s and N₂'s too low. SiO₂ of ordinary density that was built by bond switching is too open: its permeabilities are about 30 times too high, and their activation energies just miss their mark of 25%. A looser set of four barriers to diffusion, whose real films may differ from these cells, is off by 44%, and misses its mark of 35%. He's in amorphous ZrSiO₄ is within 1%, and water's is too low by under 10% in SiO₂ and by about a quarter in porous SiCOH, but H₂'s in hydrogenated carbon is six times too high. Against membranes that probably have pores or defects, with no mark, the activation energies of He and H₂ in SiC:H are six to eight times too high, and in the most methylated SiCOH, He's is about 20% too high and CO₂'s a third of the measured one. So a deposited film may pass a gas far more easily than these cells do.", "known_errors": "These are of the barrier to permeation in r²SCAN+rVV10, with percentages of the values' mean size. A case's cells scatter by 0.42 eV (37%) on average, as a standard deviation, so a median of five is itself rough. In cells of 22 films, nearly all of light elements, eight k-points or single points in a second code (our DFT code) each moved it by under 0.01 eV (under 1%) on average. Relaxing at the final settings moved it by 0.02 eV (1%), mostly through one cell that fell by a fifth. In the learned potential, eight copies of the cell with one molecule lowered it by 0.04 eV (3%) on average, and by up to 0.12 eV, in the 20 that converged. A harder search from another seed gave the same value, to 0.03 eV, in 24 of 28 cells, a lower one in two, a higher one in one, and no path in one. ", "film_alone": {"atoms_in_a_cell": {"Ge": 34, "S": 68}, "density_g_per_cm3": 2.72, "median_gap_at_Γ_eV": {"r²SCAN+rVV10": 1.5, "rev-vdW-DF2": 1.31, "PBE0-D3(BJ)": 2.79, "r²SCAN": 1.51}}, "definitions": "A cell's path is the lowest that was found on which the gas can go on without end, in any one direction, through the periodic film. A window is a narrow place between two voids, and a top is a maximum of the energy along a path. The barrier to permeation is the highest top's energy minus the free gas's, and is negative where the whole path lies below that. The barrier to diffusion is that top's energy minus the cell's lowest site's, for a gas that has come to equilibrium among the sites. The gas has to stay whole, with no new covalent bond, though it may bind to a metal's ion, and H₂O, NH₃, HF and H₂ to any cation. Nothing here includes pinholes, cracks, grain boundaries, pores wider than a cell or transport after a reaction, any of which can carry far more in a real film. The potential searched the windows, dropping any hop in which the gas reacts, and it alone shows that a path joins up. DFT converged those of its tops that could be the highest, and their rivals, and then relaxed to both sides of the highest. A ring is a loop of the film's bonds at that top. The gas is followed in straight lines from the top to the minima on both sides, and may cross the smallest ring well before or after the top, which counts only if that ring is still whole. A larger ring is also named if one was found around the gas at the top. A top's lowest vibration is taken for the one along the path, and is left out. The gas's vibrations are harmonic, with the film held. One whose force constant is negative or under 0.05 eV/Å² is listed as soft, and is raised to that wherever it's used. The film's strain energy is that of its atoms as they stand, with the gas taken away, minus the relaxed film's. Two of the film's atoms count as bonded up to 0.33 Å beyond their covalent radii's sum, but not a metal to a metal, Si or Ge, nor two cations that only share an edge. A bond is listed as broken or made only if their distance also changes by more than 0.5 Å.", "cells_with_a_value": 5, "doubts": ["Some of these results are doubtful; see the notes after them."], "median_barrier_to_permeation_eV": {"r²SCAN+rVV10": 0.49, "rev-vdW-DF2": 0.49, "PBE0-D3(BJ)": 0.39, "r²SCAN": 0.73}, "methods_with_dispersion_agree_on_that": {"on_the_sign": true, "spread_eV": 0.1, "as_a_percent_of_r²SCAN+rVV10's": 20}, "median_barrier_to_diffusion_eV": {"r²SCAN+rVV10": 0.71, "rev-vdW-DF2": 0.67, "PBE0-D3(BJ)": 0.68, "r²SCAN": 0.73}, "r²SCAN+rVV10's_medians_with_the_gas's_zero-point_energy_eV": {"permeation": 0.52, "diffusion": 0.72}, "rough_permeability": {"about": "By transition-state theory at each cell's highest top alone: (kT/h) × (q_top/q_gas) × exp(−E/kT) × L²/(3V) ÷ RT. E is the barrier to permeation with no zero-point energy, L the path's repeat and V the cell's volume. q_top is the partition function of the gas's vibrations there, less the lowest, and q_gas the free ideal gas's in a unit volume, both from the bottoms of their wells. Every method takes r²SCAN+rVV10's vibrations. For a dilute gas, the flux through a film is this times the difference in pressure, divided by the thickness. It leaves out other paths and tops, tunnelling, the film's own motion and any change in the film on heating. It's therefore uncertain by a power of ten at best, and by many where the barrier is high, the film is cold or the cells differ.", "median_log10_of_mol_per_m_s_Pa": {"25 °C": {"r²SCAN+rVV10": -23.6, "rev-vdW-DF2": -23.8, "PBE0-D3(BJ)": -22.1, "r²SCAN": -27.7}, "200 °C": {"r²SCAN+rVV10": -20.3, "rev-vdW-DF2": -20.4, "PBE0-D3(BJ)": -19.4, "r²SCAN": -22.9}, "400 °C": {"r²SCAN+rVV10": -18.5, "rev-vdW-DF2": -18.7, "PBE0-D3(BJ)": -17.9, "r²SCAN": -20.4}}, "r²SCAN+rVV10's_in_each_cell": {"25 °C": [-26.7, -23.8, -23.6, -20.0, -23.5], "200 °C": [-22.3, -20.4, -20.3, -17.8, -20.2], "400 °C": [-20.0, -18.6, -18.5, -16.7, -18.5]}}, "by_cell": {"cell 1": {"search": "The potential tried 74 windows and relaxed 50 hops among 38 sites, in 40,675 force calls. The path repeats after 14.2 Å. DFT was run at 3 of its 7 tops, and at 4 of rival paths.", "highest_top": {"energy_above_the_free_gas_eV": {"r²SCAN+rVV10": 0.65, "rev-vdW-DF2": 0.65, "PBE0-D3(BJ)": 0.61, "r²SCAN": 0.9}, "r²SCAN+rVV10": {"it_is": "the highest of a few structures that were relaxed across the path, as no saddle converged near the proposed one", "zero-point_energy_above_the_free_gas's_eV": 0.04, "gas's_wavenumbers_per_cm": [150, 150, 170, 200, 2480], "gas's_bonds_Å": [1.113], "nearest_contacts_Å": "N···S 2.88, N···S 2.92, N···S 3.08, N···S 3.09, N···S 3.09, N···S 3.10", "gas's_Bader_charge": -0.05, "from_its_centre_to_the_untouched_film's_nearest_atom_Å": 2.39, "film's_largest_move_Å": "S 0.68", "film's_strain_energy_eV": 0.37, "film's_bonds_changed": "none", "gas's_atoms_from_its_centre_Å": "N 0.23 -0.45 0.23; N -0.23 0.45 -0.23", "film's_atoms_within_4_Å_of_that_centre": "S 2.46 0.23 -1.78; S -2.08 -1.69 -1.48; S -2.75 0.86 1.11; S 2.38 0.60 1.90; S 0.45 3.28 0.80; S -0.60 -1.43 3.06; Ge 3.50 -0.21 0.14; Ge -3.65 -0.79 -0.19"}}, "barrier_to_diffusion_eV": {"r²SCAN+rVV10": 0.83, "rev-vdW-DF2": 0.81, "PBE0-D3(BJ)": 0.79, "r²SCAN": 0.85}, "the_step_across_that_top_in_r²SCAN+rVV10": {"gas's_move_Å": 4.9, "film's_largest_move_Å": 0.7, "smallest_ring_found_that_the_gas_passes_through": "our search found none, but can miss a large one", "top_above_the_minima_on_its_two_sides,_at_the_relaxations'_settings_eV": [0.06, 0.6]}}, "cell 2": {"search": "The potential tried 71 windows and relaxed 47 hops among 45 sites, in 33,235 force calls. The path repeats after 13.5 Å. DFT was run at 4 of its 5 tops, and at 3 of rival paths. It found a dip beside the highest, and so searched on beyond that.", "highest_top": {"energy_above_the_free_gas_eV": {"r²SCAN+rVV10": 0.5, "rev-vdW-DF2": 0.48, "PBE0-D3(BJ)": 0.5, "r²SCAN": 0.75}, "r²SCAN+rVV10": {"it_is": "a converged saddle", "zero-point_energy_above_the_free_gas's_eV": 0.04, "gas's_wavenumbers_per_cm": [70, 100, 200, 230, 2470], "gas's_bonds_Å": [1.113], "nearest_contacts_Å": "N···S 2.76, N···S 2.82, N···S 3.07, N···S 3.19, N···S 3.28, N···Ge 3.39", "gas's_Bader_charge": -0.05, "from_its_centre_to_the_untouched_film's_nearest_atom_Å": 2.48, "film's_largest_move_Å": "Ge 0.49", "film's_strain_energy_eV": 0.31, "film's_bonds_changed": "none", "gas's_atoms_from_its_centre_Å": "N -0.38 0.36 0.20; N 0.38 -0.36 -0.20", "film's_atoms_within_4_Å_of_that_centre": "S 0.33 -0.25 2.85; S -0.08 -0.30 -2.92; S 3.25 0.69 0.74; S -2.85 1.72 -1.02; S -2.59 -1.71 1.97; S 0.22 -3.45 -1.26; Ge -1.85 -0.02 3.22; Ge -1.02 -2.29 -2.75; S 1.45 3.56 0.17"}}, "barrier_to_diffusion_eV": {"r²SCAN+rVV10": 0.71, "rev-vdW-DF2": 0.67, "PBE0-D3(BJ)": 0.72, "r²SCAN": 0.73}, "the_step_across_that_top_in_r²SCAN+rVV10": {"gas's_move_Å": 1.6, "film's_largest_move_Å": 0.8, "top_above_the_minima_on_its_two_sides,_at_the_relaxations'_settings_eV": [0.01, 0.11]}}, "cell 3": {"search": "The potential tried 74 windows and relaxed 43 hops among 35 sites, in 35,084 force calls. The path repeats after 13.8 Å. DFT was run at 2 of its 4 tops, and at 11 of rival paths.", "highest_top": {"energy_above_the_free_gas_eV": {"r²SCAN+rVV10": 0.49, "rev-vdW-DF2": 0.53, "PBE0-D3(BJ)": 0.35, "r²SCAN": 0.73}, "r²SCAN+rVV10": {"it_is": "the highest of a few structures that were relaxed across the path, as no saddle converged near the proposed one", "zero-point_energy_above_the_free_gas's_eV": 0.03, "gas's_wavenumbers_per_cm": [100, 110, 160, 190, 2480], "gas's_bonds_Å": [1.113], "nearest_contacts_Å": "N···S 3.10, N···S 3.13, N···S 3.18, N···S 3.25, N···S 3.26, N···Ge 3.44", "gas's_Bader_charge": -0.05, "from_its_centre_to_the_untouched_film's_nearest_atom_Å": 2.45, "film's_largest_move_Å": "S 0.82", "film's_strain_energy_eV": 0.39, "film's_bonds_changed": "none", "gas's_atoms_from_its_centre_Å": "N -0.10 -0.55 0.01; N 0.10 0.55 -0.01", "film's_atoms_within_4_Å_of_that_centre": "S -1.32 0.52 -2.81; S 0.85 -0.67 2.96; S 2.38 -0.23 -2.10; Ge -1.19 0.24 3.18; S -2.63 -1.00 2.03; S -1.37 2.27 2.32; Ge 0.80 0.47 -3.49; Ge -1.53 -2.91 2.28"}}, "barrier_to_diffusion_eV": {"r²SCAN+rVV10": 0.59, "rev-vdW-DF2": 0.6, "PBE0-D3(BJ)": 0.49, "r²SCAN": 0.6}, "the_step_across_that_top_in_r²SCAN+rVV10": {"gas's_move_Å": 6.3, "film's_largest_move_Å": 0.4, "top_above_the_minima_on_its_two_sides,_at_the_relaxations'_settings_eV": [0.45, 0.59]}}, "cell 4": {"search": "The potential tried 72 windows and relaxed 34 hops among 60 sites, in 21,634 force calls. The path repeats after 20.7 Å. DFT was run at 6 of its 6 tops, and at 3 of rival paths.", "highest_top": {"energy_above_the_free_gas_eV": {"r²SCAN+rVV10": 0.3, "rev-vdW-DF2": 0.29, "PBE0-D3(BJ)": 0.26, "r²SCAN": 0.53}, "r²SCAN+rVV10": {"it_is": "a converged saddle", "zero-point_energy_above_the_free_gas's_eV": 0.03, "gas's_wavenumbers_per_cm": [90, 110, 150, 170, 2480], "gas's_bonds_Å": [1.113], "nearest_contacts_Å": "N···S 3.11, N···S 3.13, N···S 3.13, N···S 3.25, N···S 3.46, N···S 3.55", "gas's_Bader_charge": -0.04, "from_its_centre_to_the_untouched_film's_nearest_atom_Å": 2.42, "film's_largest_move_Å": "S 0.67", "film's_strain_energy_eV": 0.24, "film's_bonds_changed": "none", "gas's_atoms_from_its_centre_Å": "N -0.11 0.55 0.00; N 0.11 -0.55 0.00", "film's_atoms_within_4_Å_of_that_centre": "S -1.05 -0.35 2.88; S -2.21 0.14 -2.28; S 2.52 1.79 -1.16; S 1.34 -1.27 -2.92; Ge 3.52 0.92 0.56; Ge -0.46 -0.13 -3.66; S 3.45 -1.28 0.57; S -1.19 -3.49 1.51"}}, "barrier_to_diffusion_eV": {"r²SCAN+rVV10": 0.55, "rev-vdW-DF2": 0.55, "PBE0-D3(BJ)": 0.53, "r²SCAN": 0.6}, "the_step_across_that_top_in_r²SCAN+rVV10": {"gas's_move_Å": 8.1, "film's_largest_move_Å": 0.2, "smallest_ring_found_that_the_gas_passes_through": "Ge₉S₉", "top_above_the_minima_on_its_two_sides,_at_the_relaxations'_settings_eV": [0.56, 0.47]}}, "cell 5": {"search": "The potential tried 73 windows and relaxed 34 hops among 39 sites, in 23,342 force calls. The path repeats after 13.7 Å. DFT was run at 1 of its 4 tops, and at 0 of rival paths.", "highest_top": {"energy_above_the_free_gas_eV": {"r²SCAN+rVV10": 0.47, "rev-vdW-DF2": 0.49, "PBE0-D3(BJ)": 0.39, "r²SCAN": 0.72}, "r²SCAN+rVV10": {"it_is": "a converged saddle", "zero-point_energy_above_the_free_gas's_eV": 0.03, "gas's_wavenumbers_per_cm": [120, 140, 160, 170, 2460], "gas's_bonds_Å": [1.114], "nearest_contacts_Å": "N···S 2.93, N···S 2.94, N···S 3.02, N···S 3.35, N···Ge 3.52, N···S 3.58", "gas's_Bader_charge": -0.05, "from_its_centre_to_the_untouched_film's_nearest_atom_Å": 2.5, "film's_largest_move_Å": "S 0.74", "film's_strain_energy_eV": 0.31, "film's_bonds_changed": "none", "gas's_atoms_from_its_centre_Å": "N 0.41 -0.13 0.35; N -0.41 0.13 -0.35", "film's_atoms_within_4_Å_of_that_centre": "S -1.96 -1.90 1.10; S 0.06 2.97 0.23; S 2.06 -1.03 -2.02; Ge -2.36 -0.25 2.55; S -0.45 0.47 3.54; Ge -1.54 2.95 1.79; S -3.23 1.53 1.50"}}, "barrier_to_diffusion_eV": {"r²SCAN+rVV10": 0.75, "rev-vdW-DF2": 0.78, "PBE0-D3(BJ)": 0.68, "r²SCAN": 0.82}, "the_step_across_that_top_in_r²SCAN+rVV10": {"gas's_move_Å": 8.6, "film's_largest_move_Å": 0.3, "smallest_ring_found_that_the_gas_passes_through": "Ge₁₁S₁₂", "top_above_the_minima_on_its_two_sides,_at_the_relaxations'_settings_eV": [0.76, 0.41]}}}, "notes_on_the_results": {"doubts": ["In cell 2, r²SCAN+rVV10 confirmed no saddle at 1 of the path's tops, and slid well aside and below the proposal there, so the value may be too low.", "At cell 4's highest top, the film's relaxation with the gas taken out failed, so that energy may include a settling of the film's own."]}, "run_times": ["r²SCAN+rVV10 relaxation and vibrations of the free gas, in VASP (2 atoms): 443 s on 16 vCPUs (Intel Xeon).", "single points in r²SCAN+rVV10, then rev-vdW-DF2, then r²SCAN, then PBE0-D3(BJ), in VASP, 16 runs (2 to 104 atoms): 156 to 8,133 s each on 16 vCPUs (AMD EPYC, Intel Xeon).", "r²SCAN+rVV10 relaxation of the film alone, in VASP, 10 runs (102 atoms): 590 to 2,109 s each on 16 vCPUs (AMD EPYC, Intel Xeon).", "the search for sites and paths with the learned potential PET-MAD-S 1.6, 5 runs (104 atoms): 2,367 to 6,345 s each on 16 vCPUs (AMD EPYC).", "r²SCAN+rVV10 relaxation of the gas at a site, in VASP, 19 runs (104 atoms): 644 to 1,935 s each on 16 vCPUs (AMD EPYC, Intel Xeon).", "r²SCAN+rVV10 search for the saddle at a top, in VASP, 38 runs (104 atoms): 1,103 to 14,050 s each on 16 vCPUs (AMD EPYC, Intel Xeon).", "r²SCAN+rVV10 relaxations from both sides of the highest top, in VASP, 6 runs (104 atoms): 4,246 to 10,819 s each on 16 vCPUs (AMD EPYC, Intel Xeon).", "single points in r²SCAN+rVV10, in VASP, 10 runs (102 atoms): 499 to 821 s each on 16 vCPUs (AMD EPYC, Intel Xeon).", "r²SCAN+rVV10 vibrations of the gas in the held film, in VASP, 10 runs (104 atoms): 1,720 to 3,455 s each on 16 vCPUs (AMD EPYC, Intel Xeon).", "a relaxation of the film alone, in VASP, with no result: 3,173 s on 16 vCPUs (AMD EPYC)."]}